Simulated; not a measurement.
{"step": "Ru(cyclo[C(CHCH3)CHCHCHCH])(EtCp)* → Ru(EtCp)* + cyclo[C(CHCH3)CHCHCHCH]*", "abbreviations": {"EtCp": "ethylcyclopentadienyl, C7H9"}, "face": "Ru(0001)", "about": "Part of a network of reactions for the thermal atomic layer deposition of Ru on itself. The slab was cut from the crystal at rev-vdW-DF2's lattice (a = 2.711, c = 4.276 Å), and is 6.4 Å thick, with its lowest 50% of atoms held. In rev-vdW-DF2's tests of this slab with Cl, CO and an adatom, a finer k-mesh than the energies' moved an energy of adsorption by up to 0.01 eV (0.5%), a wider cell (where the site was the same) by 0.01 eV (0.6%), and more held layers by 0.07 eV (3.3%), where the percentages are of those energies' mean size.", "method": "Plane-wave PAW DFT in our DFT code. rev-vdW-DF2 made the structures and vibrations, from starts that learned potentials proposed, and r²SCAN+rVV10, optB88-vdW and RPBE are single points on those structures. optB88-vdW is close kin to rev-vdW-DF2, so their agreement shows little, and RPBE has no dispersion, so it binds large fragments too weakly. A star marks what is adsorbed. Each fragment is alone in its cell on a clean face, where a film that grows is crowded and rough. Energies are electronic, with no zero-point energy unless they say so. The slab is Ru100, with its lowest 50 atoms held, in a cell of 1.59 nm² by 25 Å, with a dipole correction. Its k-mesh is 2×2 shifted for structures and 3×3 shifted for energies, which are extrapolated from a Gaussian smearing of 0.2 eV. Each energy had a search for lower electronic states. rev-vdW-DF2's also tested for a magnet, and the other methods have spin only where it found one. Wavenumbers are with the slab held still, so by the reduced mass the stretch of a bond to one of its atoms is too low, by up to about half where that atom is much the lighter. Reactants and products are each at their lowest found, and apart, from runs that aren't among those timed here. Atoms count as bonded within 1.22 times the sum of their covalent radii plus 0.1 Å, and hollows of different stacking aren't told apart.", "search": "The learned potential PET-MAD began 32 scans, and refined the lowest, which it also tried at 24 other places. Another learned potential climbed from 32 copies of the lowest tops. DFT tried 1 of the lowest paths, and a lower one may exist. Moves between sites and conformers are taken to be faster than the step. One calculator jumped between all these structures, which is the likely cause of any warning on its trajectory's energy.", "known_errors": ["Against 15 barriers of small molecules on Ru, Rh, Ir and NiAl, derived from measurements (three are those of functionals that match molecular beams, one of them RPBE), the mean absolute error was 0.41 eV (46% of the mean size) in rev-vdW-DF2, 0.50 (55%) in r²SCAN+rVV10, 0.35 (39%) in optB88-vdW and 0.16 (18%) in RPBE. On average rev-vdW-DF2 put the 7 from the gas 0.56 eV (77%) too low, the 5 splittings on the surface 0.29 eV (31%) too low and the 3 recombinations 0.28 eV (22%) too high. In rev-vdW-DF2, 29 differences between them of over 0.2 eV (0.87 on average) were 58% off, and 86% had the right sign. So rev-vdW-DF2 missed our pass mark (0.2 eV and 25%, with differences under 50% off and 85% right in sign). RPBE met it. Trends between faces are barely tested. No measured case had a halogen, a precursor or a large ligand, or was on Mo or a silicide.", "In all 26 whole reactions that were checked against tabulated enthalpies (of metal halides, carbonyls and RuO₄), all four methods put the way from the gaseous precursor to the film too far uphill, by a mean 1.6 to 1.9 eV a molecule (47% to 57% of the mean size). Their spread doesn't show this error, and how it's shared among the steps is unknown.", "A random 162 steps were searched again on PET-MAD alone, about three times as hard and from another seed. In rev-vdW-DF2 its top was over 0.1 eV lower (about 14% of a typical barrier) in 24, and that much higher in 11. Only 10 of the lower ones were converged saddles that lead to the products, and those were at most 0.5 eV lower.", "As a test of the program alone, VASP made r²SCAN+rVV10 single points on the same structures for 1099 steps of smaller fragments without spin. Its barriers differed from our DFT code's by a mean 0.004 eV (0.6% of their mean size), and by at most 0.03."], "outcome": "The top is a saddle that was converged on DFT's forces, with a negative curvature along its mode. DFT relaxations from its two sides gave the structures before and after it. Those could stop at 0.05 eV/Å, so either may be a shelf and no true minimum.", "top_above_the_reactants_eV": {"rev-vdW-DF2": 0.1, "r²SCAN+rVV10": 0.13, "optB88-vdW": 0.07, "RPBE": 0.18, "range": "0.11 eV, 92% of their mean size (0.06 eV without RPBE)"}, "reaction_energy_eV": {"rev-vdW-DF2": -0.86, "r²SCAN+rVV10": -0.89, "optB88-vdW": -0.93, "RPBE": -1.11, "range": "0.25 eV, 26% of their mean size (0.07 eV without RPBE)", "signs": "agree"}, "rates": {"about": "By transition-state theory, at kT/h over the highest in free energy of the top and the two sides, with no tunnelling, diffusion or count of equivalent paths. Where two fragments meet, a constant is per site, and is to be multiplied by both coverages. The adsorbate's atoms vibrate harmonically on a rigid slab, with imaginary modes and those under 50 cm⁻¹ raised to that, which understates the entropy of what is loosely bound.", "°C": [200, 300, 400], "forward": {"rev-vdW-DF2_zero_point_change_to_the_top_eV": -0.02, "rev-vdW-DF2_prefactor_over_the_top_at_300_°C_per_s": "1.1e+13", "log10_rate_constant_per_s": {"rev-vdW-DF2": [12.1, 12.3, 12.5], "r²SCAN+rVV10": [11.8, 12.1, 12.3], "optB88-vdW": [12.5, 12.7, 12.8], "RPBE": [11.3, 11.6, 11.9], "range": [1.2, 1.1, 0.9], "range_without_RPBE": [0.7, 0.6, 0.5]}}, "backward": {"rev-vdW-DF2_zero_point_change_to_the_top_eV": -0.06, "rev-vdW-DF2_prefactor_over_the_top_at_300_°C_per_s": "8.5e+11", "log10_rate_constant_per_s": {"rev-vdW-DF2": [2.3, 4.0, 5.2], "r²SCAN+rVV10": [1.7, 3.5, 4.7], "optB88-vdW": [1.9, 3.7, 4.9], "RPBE": [-1.2, 1.1, 2.7], "range": [3.5, 2.9, 2.5], "range_without_RPBE": [0.6, 0.5, 0.5]}}}, "in_rev-vdW-DF2": {"apart": {"Ru(cyclo[C(CHCH3)CHCHCHCH])(EtCp)*": "Ru to 3 Ru; C to 1 Ru (×6)", "Ru(EtCp)*": "Ru to 3 Ru", "cyclo[C(CHCH3)CHCHCHCH]*": "C to 1 Ru (×5)"}, "along_the_path": {"before": {"eV_against_the_top_on_the_structures_mesh": -0.06, "parting_Ru1–C27_Å": 2.32, "bonded": "Ru to 3 Ru; C to 1 Ru (×5)"}, "top": {"eV_against_the_top_on_the_structures_mesh": 0.0, "parting_Ru1–C27_Å": 2.59, "bonded": "Ru to 4 Ru; C to 1 Ru (×4); C to 2 Ru"}, "after": {"eV_against_the_top_on_the_structures_mesh": -0.17, "parting_Ru1–C27_Å": 3.29, "bonded": "Ru to 3 Ru; C to 1 Ru (×5)"}}, "at_the_top": {"bonds_to_the_slab_Å": {"Ru1–Ru(s)": [2.46, 2.47, 2.92, 3.08], "C22–Ru(s)": [2.2], "C25–Ru(s)": [2.16], "C27–Ru(s)": [2.21], "C29–Ru(s)": [2.43, 2.53], "C31–Ru(s)": [2.13]}, "own_bonds_Å": {"C2–C6": 1.52, "Ru1–C9": 2.29, "C6–C9": 1.5, "Ru1–C10": 2.24, "C9–C10": 1.44, "Ru1–C12": 2.25, "C10–C12": 1.44, "Ru1–C14": 2.28, "C12–C14": 1.42, "Ru1–C16": 2.29, "C9–C16": 1.43, "C14–C16": 1.44, "C18–C22": 1.51, "C22–C24": 1.44, "C24–C25": 1.46, "C25–C27": 1.5, "C27–C29": 1.48, "C24–C31": 1.46, "C29–C31": 1.45}, "bader_charge_e": -0.41, "bader_charges_e": {"Ru1": 0.34, "C2": 0.03, "C6": 0.06, "C9": -0.06, "C10": -0.14, "C12": -0.09, "C14": -0.11, "C16": -0.11, "C18": 0.02, "C22": -0.11, "C24": -0.08, "C25": -0.14, "C27": -0.19, "C29": -0.14, "C31": -0.13}, "work_function_eV": {"clean": 5.29, "with_it": 4.07}, "d_band_centre_of_the_bonded_atoms_when_clean_eV": -1.46, "largest_move_of_a_slab_atom_Å": 0.15, "wavenumbers_cm-1": "80i 44 51 61 81 86 94 105 122 143 163 188 223 226 248 269 275 283 309 316 340 356 414 438 444 506 543 557 602 617 623 723 745 748 762 770 790 801 815 827 838 864 865 879 886 914 947 969 970 992 1008 1011 1017 1037 1042 1044 1050 1141 1170 1173 1182 1211 1234 1267 1285 1290 1317 1333 1345 1349 1364 1369 1386 1395 1399 1429 1431 1439 1458 2777 2804 2883 2892 2902 2910 2975 2978 2985 3013 3019 3044 3058 3067 3122 3134 3146", "structure_Å": "Ru1 0.00 0.00 1.99; C2 -0.87 3.55 3.67; H3 -0.89 4.65 3.66; H4 -1.33 3.21 4.61; H5 -1.50 3.21 2.82; C6 0.55 3.04 3.50; H7 1.20 3.46 4.30; H8 0.98 3.42 2.55; C9 0.71 1.55 3.53; C10 1.83 0.82 2.99; H11 2.71 1.28 2.51; C12 1.70 -0.57 3.35; H13 2.40 -1.36 3.09; C14 0.50 -0.71 4.10; H15 0.11 -1.63 4.52; C16 -0.10 0.60 4.21; H17 -1.04 0.82 4.71; C18 -5.65 2.66 2.86; H19 -4.83 3.22 2.36; H20 -6.56 3.28 2.80; H21 -5.36 2.59 3.93; C22 -5.87 1.30 2.25; H23 -6.78 0.80 2.62; C24 -4.75 0.41 2.13; C25 -3.33 0.77 2.13; H26 -2.99 1.64 2.69; C27 -2.53 -0.51 2.17; H28 -1.84 -0.66 3.02; C29 -3.51 -1.60 2.06; H30 -3.28 -2.62 2.40; C31 -4.85 -1.05 2.12; H32 -5.70 -1.59 2.55; Ru(s) 2.05 1.20 0.04; Ru(s) -1.96 -1.09 0.12; Ru(s) 0.83 -1.22 0.03; Ru(s) -0.62 1.36 0.03; Ru(s) -6.08 1.24 0.06; Ru(s) -3.33 1.24 0.01; Ru(s) -4.74 -1.18 0.00"}}, "notes": ["Whatever has over nine atoms other than H is in a wider cell than the rest. Each energy is taken against its own cell's clean slab."], "doubts": ["Some of these results are doubtful; see the notes after them."], "notes_on_the_results": {"doubts": ["Ru(cyclo[C(CHCH3)CHCHCHCH])(EtCp)* has a ring that lies on the slab, and holds its Ru by only one carbon, so it's well on the way to splitting."]}, "run_times": ["a search for a fragment's poses with the learned potential PET-MAD (132 atoms): 670 s on 16 vCPUs (AMD EPYC).", "a search for a step's saddles with the learned potential PET-MAD (132 atoms): 1,402 s on 16 vCPUs (AMD EPYC).", "rev-vdW-DF2 search for a saddle and its ends in our DFT code, with the learned potential PET-MAD choosing the steps (132 atoms): 844 s on 16 vCPUs (AMD EPYC).", "rev-vdW-DF2 relaxation of a slab in our DFT code (100 atoms): 82 s on 16 vCPUs (AMD EPYC).", "rev-vdW-DF2 single point on a slab in our DFT code, with a search for lower electronic states, 2 runs (100 atoms): 47 to 779 s each on 16 vCPUs (AMD EPYC).", "r²SCAN+rVV10 single point on a slab in our DFT code, with a search for lower electronic states, 2 runs (100 to 132 atoms): 266 to 496 s each on 16 vCPUs (AMD EPYC, Intel Xeon).", "optB88-vdW single point on a slab in our DFT code, with a search for lower electronic states, 2 runs (100 to 132 atoms): 78 to 107 s each on 16 vCPUs (AMD EPYC).", "RPBE single point on a slab in our DFT code, with a search for lower electronic states, 2 runs (100 to 132 atoms): 54 to 104 s each on 16 vCPUs (AMD EPYC).", "searches for saddles and their ends with a learned potential, and not DFT (132 atoms): 28 s on one shared H100.", "a run of our DFT code that needed more memory (132 atoms): 680 s on 16 vCPUs (AMD EPYC).", "rev-vdW-DF2 single point on a slab in our DFT code, with a search for lower electronic states (132 atoms): 506 s on 32 vCPUs (Intel Xeon).", "rev-vdW-DF2 force constants of an adsorbate by finite differences in our DFT code, 6 runs (132 atoms): 884 to 1,237 s each on 16 vCPUs (AMD EPYC)."]}